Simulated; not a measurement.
{"formula": "Ba2Si5N8", "space_group": "Pmn2_1", "property": "spin–orbit splittings at the band edges", "method": {"name": "r²SCAN with spin–orbit coupling", "program": "dft", "known_error": "In our tests on 11 semiconductors with no atom heavier than tellurium, r²SCAN's split-off energies were typically 5% under the measured ones (in Carrier and Wei, arXiv:cond-mat/0403409), while its gaps are usually too narrow, and its spin splittings have had only one test against measurement (Sakano et al., arXiv:1205.3005)."}, "notes": ["The bands, and so the gap, were made self-consistent with spin–orbit coupling, with no atom moved.", "Coordinates of k are in the reciprocal axes of the conventional cell.", "The remaining notes are on the crystal's structure and ground state.", "The gap in r²SCAN is typically 20 to 30% too narrow, by our tests."], "values": {"r²SCAN_gap_without_the_coupling_eV": 3.33, "r²SCAN_gap_with_the_coupling_eV": 3.34, "valence_top_at": "near k = (0, 0.1, 0)", "conduction_bottom_at": "near k = (0.07, 0.02, 0)", "valence_spin_splitting_meV": 1, "conduction_spin_splitting_meV": 1}, "measured": ["Measured: optical gap 4.0 eV (reflection spectrum).", "Measured: optical gap 3.98 eV (approximate)."], "structure": {"cell": {"a": 5.783, "b": 6.968, "c": 9.387}, "sites": [["Ba", "2a", 0, 0.1201, 0], ["Ba", "2a", 0, 0.1443, 0.3676], ["Si", "2a", 0, 0.5804, 0.9073], ["Si", "2a", 0, 0.6002, 0.4713], ["Si", "2a", 0, 0.9476, 0.6903], ["Si", "4b", 0.2493, 0.6639, 0.1887], ["N", "2a", 0, 0.4236, 0.6032], ["N", "2a", 0, 0.5817, 0.0974], ["N", "2a", 0, 0.8013, 0.8385], ["N", "2a", 0, 0.8243, 0.5327], ["N", "4b", 0.2383, 0.0947, 0.6982], ["N", "4b", 0.2469, 0.5541, 0.3611]], "relaxed_in": "r²SCAN", "starting_structure": "a calculated one from the Materials Project"}, "ground_state": {"method": "r²SCAN", "program": "dft", "energy_above_hull_meV_per_atom": 0, "magnetic_order": "none"}, "notes_on_the_results": {"notes": ["Without the coupling, neither edge is a threefold level that lies clear of the other bands, so no split-off energy is given.", "Spins at the valence edge: the band's two branches lie within 1 meV of each other. The edge lies 0.094 Å⁻¹ from Γ, where time reversal makes them meet, and 1.6 meV higher than the band there. That is more than the splitting, so the edge has been moved by something else, and no Rashba coefficient describes it.", "Spins at the conduction edge: the band's two branches lie within 1 meV of each other. The edge lies 0.081 Å⁻¹ from Γ, where time reversal makes them meet, and 2.5 meV lower than the band there. That is more than the splitting, so the edge has been moved by something else, and no Rashba coefficient describes it."]}, "run_times": {"this_property": ["r²SCAN+SOC single point with band energies (30 atoms, 24 k-points, with a search for the band edges): 8.4 min on 16 vCPUs (AMD EPYC)."]}}